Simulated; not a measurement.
{"formula": "CsCl", "space_group": "Pm-3m", "property": "spin–orbit splittings at the band edges", "method": {"name": "r²SCAN with spin–orbit coupling", "program": "dft", "known_error": "In our tests on 11 semiconductors with no atom heavier than tellurium, r²SCAN's split-off energies were typically 5% under the measured ones (in Carrier and Wei, arXiv:cond-mat/0403409), while its gaps are usually too narrow, and its spin splittings have had only one test against measurement (Sakano et al., arXiv:1205.3005)."}, "notes": ["The bands, and so the gap, were made self-consistent with spin–orbit coupling, with no atom moved.", "The crystal has an inversion, which with time reversal keeps every level twofold, so no band's spins are split.", "The remaining notes are on the crystal's structure and ground state.", "The gap of a halide in r²SCAN+rVV10 is typically 25 to 35% too narrow, by our tests."], "structure": {"cell": {"a": 4.085}, "sites": [["Cs", "1a", 0, 0, 0], ["Cl", "1b", 0.5, 0.5, 0.5]], "relaxed_in": "r²SCAN+rVV10", "starting_structure": "a measured one from the Crystallography Open Database"}, "values": {"r²SCAN_gap_without_the_coupling_eV": 5.87, "r²SCAN_gap_with_the_coupling_eV": 5.81, "valence_top_at": "Γ", "conduction_bottom_at": "Γ", "valence_split_off_energy_eV": 0.2, "valence_spin_splitting_meV": 0, "valence_spin_splitting_coefficient_α_eV_Å": 0, "conduction_spin_splitting_meV": 0, "conduction_spin_splitting_coefficient_α_eV_Å": 0}, "measured": ["The measured band gap is 8.3 eV, at an unstated temperature, taken here to be of the form with space group Pm-3m (quoted by Aguado et al., arXiv:cond-mat/9809176, 1998).", "A measured gap includes the effects of vibrations and of spin–orbit coupling, which usually narrow it, and an optical one is lower again by the exciton's binding. Where the gap is indirect, a value that isn't said to be direct or indirect may be the lowest direct gap.", "Measured: band gap 8.3 eV.", "Measured: band gap 8.3 eV (CsCl type, mostly low-temperature values).", "Measured: band gap 8.1 eV."], "ground_state": {"method": "r²SCAN+rVV10", "program": "dft", "energy_above_hull_meV_per_atom": 0, "magnetic_order": "none"}, "notes_on_the_results": {"notes": ["Without the coupling, the valence edge at Γ is a threefold level. With it, the edge there is fourfold, counting spins, and a twofold level lies 203 meV lower, which is the split-off energy.", "Without the coupling, the conduction edge isn't a threefold level that lies clear of the other bands, so it gets no split-off energy."]}, "run_times": {"this_property": ["r²SCAN single point, 2 runs (2 atoms): 4 s (128 k-points) and 5 s (9×9×9 k-mesh) on 4 vCPUs (AMD EPYC).", "r²SCAN single point with band energies, 2 runs (2 atoms, 128 k-points): 5 s (bands at 48 k-points) and 5 s (bands at 2 k-points) on 4 vCPUs (AMD EPYC).", "r²SCAN+SOC single point with band energies (2 atoms, 128 k-points, with a search for the band edges over many further k-points): 5 s on 4 vCPUs (AMD EPYC).", "Together these used 96 vCPU-seconds."]}}